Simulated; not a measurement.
{"formula": "GdPtSb", "space_group": "F-43m", "property": "altermagnetism and spin splitting", "method": {"name": "r²SCAN", "program": "dft", "known_error": "Its classing of a given order agreed with a second analysis for all 137 antiferromagnets in our tests, so it is as sure as the calculated order and structure."}, "notes": ["In the calculated order, spins are opposed in half of the Gd–Gd pairs at 4.69 Å and in all at 6.63 Å. The real crystal's pattern can be another.", "The values leave out spin–orbit coupling.", "The remaining notes are on the crystal's structure and ground state.", "The ground state's two gaps alone don't show whether spin–orbit coupling has inverted the bands.", "With spin–orbit coupling a gap in r²SCAN is usually too narrow, unless the bands are inverted, so it needn't be nearer the real one than the gap without.", "r²SCAN can choose the wrong magnetic order, or give one to a crystal that really has none."], "caution": "The crystal's structure or ground state is in some doubt; see the notes after the results.", "values": {"is_altermagnet": false, "largest_spin_moment_within_a_sphere_μB": 7.04}, "structure": {"cell": {"a": 6.629}, "sites": [["Gd", "4a", 0, 0, 0], ["Pt", "4c", 0.25, 0.25, 0.25], ["Sb", "4b", 0.5, 0.5, 0.5]], "relaxed_in": "r²SCAN", "starting_structure": "a calculated one from the Materials Project"}, "ground_state": {"method": "r²SCAN", "program": "dft", "energy_above_hull_meV_per_atom": 0, "magnetic_order": "antiferromagnetic"}, "notes_on_the_results": {"notes": ["It isn't an altermagnet, since a translation takes one spin's atoms to the other's, which makes the two spins' bands the same at every k-point. None of the orders that were searched is one.", "The remaining notes are on the crystal's structure and ground state.", "Learned potentials relaxed some other structures of this formula and put them higher, and DFT didn't calculate them, so one may still be lower.", "Without spin–orbit coupling, a narrow gap in r²SCAN of a compound of Sb, Te, Hg or Tl can be too wide as well as too narrow."]}}